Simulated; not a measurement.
{"formula": "LaAg2Si2", "space_group": "P4/nmm", "property": "optical response and colour of a metal", "method": {"name": "r²SCAN", "program": "dft", "known_error": "In our tests on 21 metals, its reflectance near 633 nm missed the measured one by 4 percentage points in the median, but by 19 to 28 in copper, TiN and AuAl₂, and in an earlier test by 38 in VN."}, "notes": ["The spectrum is that of independent particles, without local fields or spin–orbit coupling. The free electrons' damping isn't calculated, but taken as 0.1 eV. The transitions between bands are smeared by 0.1 eV, and their lifetimes, which would smooth peaks and dips, are left out.", "A reflectance is a flat surface's at normal incidence, and the colour is that of its mirror reflection in daylight. They and ε are means over polarisations. The film is free-standing and has that mean ε, and the sunlight is AM1.5G. The sphere is far smaller than the wavelength, and a value for a range is a mean over photon energy. The dip is the lowest clear local minimum from 390 to 750 nm, and its place is only rough.", "r²SCAN puts the filled d bands of Ag too high, so any transitions from them begin too low, in a true metal by some tenths of an eV. r²SCAN misplaces the f levels of La, so the transitions from or to them are unreliable.", "The lowest plasmon is taken as the first energy at which ε₁ rises through zero with an ε₂ under 2, or under 5 if that zero is sharp. The strongest peak of energy loss can lie far higher. Over 8 eV ε₁ often grazes zero, so the plasmon can be many eV wide, and another zero could have counted. Its energy hasn't been tested against measurement."], "structure": {"origin_choice": 2, "cell": {"a": 4.383, "c": 10.449}, "sites": [["La", "2c", 0.25, 0.25, 0.2543], ["Ag", "2a", 0.75, 0.25, 0], ["Ag", "2c", 0.25, 0.25, 0.626], ["Si", "2b", 0.75, 0.25, 0.5], ["Si", "2c", 0.25, 0.25, 0.865]], "relaxed_in": "r²SCAN", "starting_structure": "a guess, made by putting other elements into a known structure and scaling its cell"}, "values": {"unscreened_plasma_energy_of_free_electrons_eV": 4.17, "least_unscreened_plasma_energy_over_polarisations_eV": 3.4, "polarisation_of_plasmon_and_onset": "across c", "lowest_plasmon_eV": 13.27, "interband_onset_eV": null, "reflectance_percent": {"450 nm": 51, "550 nm": 52, "633 nm": 52, "650 nm": 51}, "permittivity_at_633_nm": {"ε1": 2.9, "ε2": 21}, "dip_in_reflectance": {"wavelength_nm": 720, "reflectance_percent": 46}, "interband_ε2": {"0.5 eV": 54, "0.75 eV": 44, "1 eV": 25, "1.25 eV": 17, "1.5 eV": 15, "2 eV": 21, "3 eV": 13, "5 eV": 6.5}, "colour_CIELAB": {"L*": 78, "a*": -1, "b*": 2, "C*": 2}, "sunlight_absorbed_by_an_opaque_piece_percent": 43, "daylight_through_a_10_nm_film_percent": 24, "width_of_hyperbolic_range_eV": 0.0, "absorption_of_a_small_sphere_in_water_um2_per_um3": {"400 to 700 nm": 16, "700 to 1350 nm": 7.4}, "mean_interband_ε2_from_800_to_2500_nm": 30}, "ground_state": {"method": "r²SCAN", "program": "dft", "energy_above_hull_meV_per_atom": 139, "magnetic_order": "none"}, "notes_on_the_results": {"notes": ["The free electrons' plasma energy is 4.17 eV (4.5 across c and 3.4 along c). The plasmon is given for light polarised across c, where the crystal conducts best. That polarisation's ε₁ first rises through zero at 1.55 eV, but with an ε₂ of 16 that is too damped to count as a plasmon. The lowest zero that is sharp, or has little loss, is the plasmon at 13.27 eV.", "Up to 8 eV, the mean ε₂ of the transitions between bands has a local peak of 21 at 2.0 eV. For light polarised across c, the ε₂ of the transitions between bands is already over 1 at 0.3 eV, the lowest energy that is looked at, so no onset is given. A clear window, in which it stays under 1 just above the plasmon, is looked for only where the plasmon lies under 5 eV.", "At 633 nm, depending on the polarisation, it reflects 54% across c and 48% along c, a contrast of 6 points.", "Between 0.5 and 5 eV, a small sphere of it in water absorbs with its most prominent peak at 1.60 eV, where its cross-section for each volume is 10 μm² per μm³ and ε is 1.5 + 15i for the polarisation that absorbs most. By 5 eV that cross-section has risen further, to 76. The sphere's plasmon needs ε₁ near −3.5 and a small ε₂.", "From 2.05 eV to 3.40 eV, ε₁ is negative for one polarisation and positive for another, and that is the widest of several such stretches. But to count as hyperbolic it has to be larger in size than ε₂ in both, and no such range is 0.05 eV wide. Within that stretch it comes nearest at 2.60 eV, where ε is −3.5 + 16i across c and 1.9 + 14i along c.", "The remaining notes are on the crystal's structure and ground state.", "The crystal lies 139 meV per atom above another structure of this formula, a measured one (COD 1509662) in space group I4/mmm."]}, "run_times": {"this_property": ["r²SCAN single point with independent-particle optics (10 atoms, 294 k-points, 147-point k-mesh for the optics, 140 bands, k·p interpolation between the k-points): 2.4 min on 4 vCPUs (Intel Xeon)."]}}